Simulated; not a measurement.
{"material": "amorphous Ta₀.₆Al₀.₄O₁.₈N₀.₂ on GaN", "family": "amorphous insulators on GaN and silicon carbide", "design": {"channel": "GaN", "host": "Ta", "guest": "Al", "share": 0.4, "nitrogen": 0.1}, "what": "one periodic stack of amorphous Ta₀.₆Al₀.₄O₁.₈N₀.₂ and GaN(0001), with two interfaces", "formula": "Al15Ga120Ta23H18N128O77", "method": "Quenched from the melt with the learned potential PET-MAD, and partly relaxed in r²SCAN with the channel's inner planes held. The barriers use this stack's line-up, HSE06 edges for the channel, and dielectric-dependent PBE0 edges for the vibrating glass. The channel is two mirrored halves, whose backs are capped with hydrogen and face each other across a gap.", "check_against_measurements": {"summary": "Barriers for holes were compared with 18 photoemission values from three groups, mostly of simple oxides on GaN. A change of insulator within one group's values was 0.63 eV off, against 1.03 eV for predicting no change, but among the metal oxides alone it was hardly better than predicting no change. Barriers for electrons failed the same check (1.6 eV off, no better than no change), and oxynitrides, the interface's own dipole and the other properties are unchecked.", "properties": {"barrier for holes": {"bar": "missed, with an error in a change of 0.63 eV, where 0.5 was allowed and predicting no change gives 1.03", "least_change_taken_as_resolved": "0.65 eV"}}, "failed": {"barrier for electrons": "an error in a change of 1.63 eV, against a bar of 0.50 and 1.60 for predicting no change"}}, "known_limit": "Against 12 measured cases on GaN and SiC, ten of this method's conduction edges were within about 0.8 eV, as often high as low. MgO's was about 3 eV too low, and that of an oxide of Al and Ti 1.5 eV too high. So a change in the barrier for electrons between insulators was no better than predicting none.", "caveats": ["By our own rule, a cell is partly crystallised if its cations' strongest Bragg peak is over half a perfect crystal's. Glassy ones have 0.15 to 0.4 of it, and some lie between.", "The hybrid's gaps of these glasses can miss those of real films by about 2 eV either way. Silica's is 9.9 eV against a measured 8.9 (Afanas'ev and Stesmans, 2000), and MgO's barriers on GaN are 2.3 eV for holes and 0.1 for electrons, against a measured 1.2 and 2.8 (Supardan and colleagues, 2019)."], "against_photoemission": "This very pair wasn't compared. In the check's Ta₂O₅ on GaN, the insulator's conduction edge over the channel's valence edge is 0.78 eV above one group's measured value, and the barrier for holes is 0.44 eV above one group's measured value. Nitrogen moves the valence edge, and this design may miss by another amount.", "quench_ps": 13.8, "partly_crystallised": false, "strongest_bragg_peak_of_the_cations": 0.189, "barriers_ev": {"electrons": 0.729, "holes": 1.573}, "r2scan_gap_at_one_k_point_ev": 2.208, "largest_force_left_ev_angstrom": 0.314, "structure_from_learned_potential": {"lattice_angstrom": [[9.567, 5.524, 0.0], [-9.567, 5.524, 0.0], [0.0, 0.0, 45.784]], "sites_fractional": [["Ga", 0.9981, 0.497, 0.61], ["Ga", 0.1687, 0.8357, 0.6138], ["Ga", 0.0131, 0.0035, 0.6138], ["Ga", 0.1604, 0.3244, 0.614], ["Ga", 0.3312, 0.6616, 0.6127], ["Ga", 0.339, 0.1664, 0.6144], ["Ga", 0.5055, 0.5037, 0.6136], ["Ga", 0.6758, 0.8365, 0.6118], ["Ga", 0.5229, 0.01, 0.6152], ["Ga", 0.6689, 0.3377, 0.6136], ["Ga", 0.8383, 0.6691, 0.6113], ["Ga", 0.8181, 0.1573, 0.6149], ["N", 0.168, 0.6667, 0.5984], ["N", 0.3432, 0.9989, 0.6016], ["N", 0.1762, 0.1681, 0.5982], ["N", 0.3327, 0.4953, 0.6003], ["N", 0.502, 0.8308, 0.6004], ["N", 0.5028, 0.3372, 0.5992], ["N", 0.6698, 0.6679, 0.5982], ["N", 0.8436, 0.0042, 0.5996], ["N", 0.6687, 0.1774, 0.5965], ["N", 0.8335, 0.5013, 0.5978], ["N", 0.004, 0.8325, 0.5978], ["N", 0.9925, 0.3259, 0.5996], ["Ga", 0.1669, 0.6672, 0.5561], ["Ga", 0.3353, 0.0003, 0.5576], ["Ga", 0.1684, 0.1669, 0.5564], ["Ga", 0.3331, 0.4986, 0.557], ["Ga", 0.4999, 0.8333, 0.5569], ["Ga", 0.5005, 0.3336, 0.5568], ["Ga", 0.6667, 0.6663, 0.556], ["Ga", 0.8359, 0.0016, 0.5567], ["Ga", 0.6671, 0.1684, 0.5555], ["Ga", 0.8324, 0.4994, 0.5558], ["Ga", 0.0007, 0.8334, 0.5559], ["Ga", 0.9984, 0.3312, 0.5568], ["N", 0.0, 0.5, 0.5421], ["N", 0.1667, 0.8333, 0.5421], ["N", 0.0, 0.0, 0.5421], ["N", 0.1667, 0.3333, 0.5421], ["N", 0.3333, 0.6667, 0.5421], ["N", 0.3333, 0.1667, 0.5421], ["N", 0.5, 0.5, 0.5421], ["N", 0.6667, 0.8333, 0.5421], ["N", 0.5, 0.0, 0.5421], ["N", 0.6667, 0.3333, 0.5421], ["N", 0.8333, 0.6667, 0.5421], ["N", 0.8333, 0.1667, 0.5421], ["Ga", 0.0, 0.5, 0.4994], ["Ga", 0.1667, 0.8333, 0.4994], ["Ga", 0.0, 0.0, 0.4994], ["Ga", 0.1667, 0.3333, 0.4994], ["Ga", 0.3333, 0.6667, 0.4994], ["Ga", 0.3333, 0.1667, 0.4994], ["Ga", 0.5, 0.5, 0.4994], ["Ga", 0.6667, 0.8333, 0.4994], ["Ga", 0.5, 0.0, 0.4994], ["Ga", 0.6667, 0.3333, 0.4994], ["Ga", 0.8333, 0.6667, 0.4994], ["Ga", 0.8333, 0.1667, 0.4994], ["N", 0.1667, 0.6667, 0.4854], ["N", 0.3333, 1.0, 0.4854], ["N", 0.1667, 0.1667, 0.4854], ["N", 0.3333, 0.5, 0.4854], ["N", 0.5, 0.8333, 0.4854], ["N", 0.5, 0.3333, 0.4854], ["N", 0.6667, 0.6667, 0.4854], ["N", 0.8333, 1.0, 0.4854], ["N", 0.6667, 0.1667, 0.4854], ["N", 0.8333, 0.5, 0.4854], ["N", 0.0, 0.8333, 0.4854], ["N", 1.0, 0.3333, 0.4854], ["Ga", 0.1667, 0.6667, 0.4426], ["Ga", 0.3333, 1.0, 0.4426], ["Ga", 0.1667, 0.1667, 0.4426], ["Ga", 0.3333, 0.5, 0.4426], ["Ga", 0.5, 0.8333, 0.4426], ["Ga", 0.5, 0.3333, 0.4426], ["Ga", 0.6667, 0.6667, 0.4426], ["Ga", 0.8333, 1.0, 0.4426], ["Ga", 0.6667, 0.1667, 0.4426], ["Ga", 0.8333, 0.5, 0.4426], ["Ga", 0.0, 0.8333, 0.4426], ["Ga", 1.0, 0.3333, 0.4426], ["N", 0.0, 0.5, 0.4287], ["N", 0.1667, 0.8333, 0.4287], ["N", 0.0, 0.0, 0.4287], ["N", 0.1667, 0.3333, 0.4287], ["N", 0.3333, 0.6667, 0.4287], ["N", 0.3333, 0.1667, 0.4287], ["N", 0.5, 0.5, 0.4287], ["N", 0.6667, 0.8333, 0.4287], ["N", 0.5, 0.0, 0.4287], ["N", 0.6667, 0.3333, 0.4287], ["N", 0.8333, 0.6667, 0.4287], ["N", 0.8333, 0.1667, 0.4287], ["Ga", 0.0, 0.5, 0.3859], ["Ga", 0.1667, 0.8333, 0.3859], ["Ga", 0.0, 0.0, 0.3859], ["Ga", 0.1667, 0.3333, 0.3859], ["Ga", 0.3333, 0.6667, 0.3859], ["Ga", 0.3333, 0.1667, 0.3859], ["Ga", 0.5, 0.5, 0.3859], ["Ga", 0.6667, 0.8333, 0.3859], ["Ga", 0.5, 0.0, 0.3859], ["Ga", 0.6667, 0.3333, 0.3859], ["Ga", 0.8333, 0.6667, 0.3859], ["Ga", 0.8333, 0.1667, 0.3859], ["N", 0.1667, 0.6667, 0.3719], ["N", 0.3333, 1.0, 0.3719], ["N", 0.1667, 0.1667, 0.3719], ["N", 0.3333, 0.5, 0.3719], ["N", 0.5, 0.8333, 0.3719], ["N", 0.5, 0.3333, 0.3719], ["N", 0.6667, 0.6667, 0.3719], ["N", 0.8333, 1.0, 0.3719], ["N", 0.6667, 0.1667, 0.3719], ["N", 0.8333, 0.5, 0.3719], ["N", 0.0, 0.8333, 0.3719], ["N", 1.0, 0.3333, 0.3719], ["H", 0.3333, 1.0, 0.3497], ["H", 0.1667, 0.1667, 0.3497], ["H", 0.3333, 0.5, 0.3497], ["H", 0.5, 0.8333, 0.3497], ["H", 0.6667, 0.6667, 0.3497], ["H", 0.6667, 0.1667, 0.3497], ["H", 0.8333, 0.5, 0.3497], ["H", 0.0, 0.8333, 0.3497], ["H", 1.0, 0.3333, 0.3497], ["Ga", 0.9929, 0.4995, 0.0003], ["Ga", 0.1594, 0.8269, 0.9989], ["Ga", 0.9901, 0.995, 0.9988], ["Ga", 0.163, 0.3372, 0.0031], ["Ga", 0.331, 0.6675, 0.0047], ["Ga", 0.3218, 0.1585, 0.0005], ["Ga", 0.4931, 0.4999, 0.0027], ["Ga", 0.6584, 0.8322, 0.9971], ["Ga", 0.4979, 0.9967, 0.9997], ["Ga", 0.6545, 0.3359, 0.9979], ["Ga", 0.8273, 0.6686, 0.9991], ["Ga", 0.8295, 0.1682, 0.0015], ["N", 0.1593, 0.6631, 0.0147], ["N", 0.3288, 0.9937, 0.0134], ["N", 0.1561, 0.164, 0.0135], ["N", 0.329, 0.4989, 0.017], ["N", 0.5005, 0.8351, 0.0157], ["N", 0.4877, 0.3279, 0.0143], ["N", 0.6622, 0.6683, 0.0137], ["N", 0.826, 0.998, 0.0131], ["N", 0.6613, 0.1715, 0.0125], ["N", 0.8244, 0.4995, 0.0127], ["N", 0.9948, 0.8324, 0.014], ["N", 0.9936, 0.3344, 0.0152], ["Ga", 0.1651, 0.6665, 0.0571], ["Ga", 0.3329, 0.9984, 0.0562], ["Ga", 0.1649, 0.1656, 0.0565], ["Ga", 0.3332, 0.4997, 0.0584], ["Ga", 0.5018, 0.8345, 0.0573], ["Ga", 0.4986, 0.3322, 0.0568], ["Ga", 0.6669, 0.6681, 0.0563], ["Ga", 0.8323, 0.9989, 0.0561], ["Ga", 0.6656, 0.1676, 0.056], ["Ga", 0.8317, 0.5, 0.056], ["Ga", 0.9995, 0.8333, 0.0563], ["Ga", 0.9991, 0.3338, 0.0573], ["N", 0.0, 0.5, 0.0707], ["N", 0.1667, 0.8333, 0.0707], ["N", 0.0, 0.0, 0.0707], ["N", 0.1667, 0.3333, 0.0707], ["N", 0.3333, 0.6667, 0.0707], ["N", 0.3333, 0.1667, 0.0707], ["N", 0.5, 0.5, 0.0707], ["N", 0.6667, 0.8333, 0.0707], ["N", 0.5, 0.0, 0.0707], ["N", 0.6667, 0.3333, 0.0707], ["N", 0.8333, 0.6667, 0.0707], ["N", 0.8333, 0.1667, 0.0707], ["Ga", 0.0, 0.5, 0.1135], ["Ga", 0.1667, 0.8333, 0.1135], ["Ga", 0.0, 0.0, 0.1135], ["Ga", 0.1667, 0.3333, 0.1135], ["Ga", 0.3333, 0.6667, 0.1135], ["Ga", 0.3333, 0.1667, 0.1135], ["Ga", 0.5, 0.5, 0.1135], ["Ga", 0.6667, 0.8333, 0.1135], ["Ga", 0.5, 0.0, 0.1135], ["Ga", 0.6667, 0.3333, 0.1135], ["Ga", 0.8333, 0.6667, 0.1135], ["Ga", 0.8333, 0.1667, 0.1135], ["N", 0.1667, 0.6667, 0.1274], ["N", 0.3333, 1.0, 0.1274], ["N", 0.1667, 0.1667, 0.1274], ["N", 0.3333, 0.5, 0.1274], ["N", 0.5, 0.8333, 0.1274], ["N", 0.5, 0.3333, 0.1274], ["N", 0.6667, 0.6667, 0.1274], ["N", 0.8333, 1.0, 0.1274], ["N", 0.6667, 0.1667, 0.1274], ["N", 0.8333, 0.5, 0.1274], ["N", 0.0, 0.8333, 0.1274], ["N", 1.0, 0.3333, 0.1274], ["Ga", 0.1667, 0.6667, 0.1702], ["Ga", 0.3333, 1.0, 0.1702], ["Ga", 0.1667, 0.1667, 0.1702], ["Ga", 0.3333, 0.5, 0.1702], ["Ga", 0.5, 0.8333, 0.1702], ["Ga", 0.5, 0.3333, 0.1702], ["Ga", 0.6667, 0.6667, 0.1702], ["Ga", 0.8333, 1.0, 0.1702], ["Ga", 0.6667, 0.1667, 0.1702], ["Ga", 0.8333, 0.5, 0.1702], ["Ga", 0.0, 0.8333, 0.1702], ["Ga", 1.0, 0.3333, 0.1702], ["N", 0.0, 0.5, 0.1842], ["N", 0.1667, 0.8333, 0.1842], ["N", 0.0, 0.0, 0.1842], ["N", 0.1667, 0.3333, 0.1842], ["N", 0.3333, 0.6667, 0.1842], ["N", 0.3333, 0.1667, 0.1842], ["N", 0.5, 0.5, 0.1842], ["N", 0.6667, 0.8333, 0.1842], ["N", 0.5, 0.0, 0.1842], ["N", 0.6667, 0.3333, 0.1842], ["N", 0.8333, 0.6667, 0.1842], ["N", 0.8333, 0.1667, 0.1842], ["Ga", 0.0, 0.5, 0.2269], ["Ga", 0.1667, 0.8333, 0.2269], ["Ga", 0.0, 0.0, 0.2269], ["Ga", 0.1667, 0.3333, 0.2269], ["Ga", 0.3333, 0.6667, 0.2269], ["Ga", 0.3333, 0.1667, 0.2269], ["Ga", 0.5, 0.5, 0.2269], ["Ga", 0.6667, 0.8333, 0.2269], ["Ga", 0.5, 0.0, 0.2269], ["Ga", 0.6667, 0.3333, 0.2269], ["Ga", 0.8333, 0.6667, 0.2269], ["Ga", 0.8333, 0.1667, 0.2269], ["N", 0.1667, 0.6667, 0.2409], ["N", 0.3333, 1.0, 0.2409], ["N", 0.1667, 0.1667, 0.2409], ["N", 0.3333, 0.5, 0.2409], ["N", 0.5, 0.8333, 0.2409], ["N", 0.5, 0.3333, 0.2409], ["N", 0.6667, 0.6667, 0.2409], ["N", 0.8333, 1.0, 0.2409], ["N", 0.6667, 0.1667, 0.2409], ["N", 0.8333, 0.5, 0.2409], ["N", 0.0, 0.8333, 0.2409], ["N", 1.0, 0.3333, 0.2409], ["H", 0.3333, 1.0, 0.2632], ["H", 0.1667, 0.1667, 0.2632], ["H", 0.3333, 0.5, 0.2632], ["H", 0.5, 0.8333, 0.2632], ["H", 0.6667, 0.6667, 0.2632], ["H", 0.6667, 0.1667, 0.2632], ["H", 0.8333, 0.5, 0.2632], ["H", 0.0, 0.8333, 0.2632], ["H", 1.0, 0.3333, 0.2632], ["O", 0.2875, 0.6207, 0.653], ["O", 0.9061, 0.9219, 0.7572], ["O", 0.2202, 0.9898, 0.7693], ["O", 0.8003, 0.0349, 0.7885], ["O", 0.8557, 0.1897, 0.9609], ["O", 0.1739, 0.7969, 0.6542], ["Al", 0.1595, 0.2565, 0.6843], ["O", 0.5982, 0.3619, 0.8407], ["O", 0.7944, 0.5014, 0.9114], ["O", 0.9621, 0.9508, 0.958], ["Al", 0.8488, 0.0222, 0.8705], ["O", 0.2675, 0.1039, 0.9624], ["Ta", 0.1672, 0.4051, 0.744], ["O", 0.5226, 0.9285, 0.8158], ["O", 0.3078, 0.2874, 0.8642], ["Al", 0.2404, 0.6244, 0.8885], ["Al", 0.0662, 0.9454, 0.6834], ["O", 0.8088, 0.0419, 0.7054], ["Al", 0.4728, 0.7991, 0.9405], ["Ta", 0.4122, 0.2138, 0.8493], ["Ta", 0.9842, 0.6471, 0.9326], ["O", 0.34, 0.3391, 0.6914], ["O", 0.3421, 0.3806, 0.9207], ["O", 0.9717, 0.5607, 0.6992], ["O", 0.3695, 0.6375, 0.8022], ["N", 0.579, 0.7398, 0.6998], ["O", 0.8419, 0.6612, 0.6521], ["O", 0.2691, 0.0111, 0.8495], ["O", 0.5151, 0.9412, 0.7032], ["Ta", 0.2133, 0.8617, 0.741], ["O", 0.8375, 0.0786, 0.9072], ["O", 0.0769, 0.3528, 0.9119], ["O", 0.5477, 0.5237, 0.6544], ["O", 0.3409, 0.1878, 0.8096], ["O", 0.2377, 0.8146, 0.8081], ["O", 0.8905, 0.3997, 0.8661], ["Ta", 0.8016, 0.813, 0.9337], ["O", 0.6354, 0.6188, 0.9146], ["Al", 0.3224, 0.5111, 0.9452], ["Al", 0.823, 0.3824, 0.7879], ["N", 0.1108, 0.0904, 0.9105], ["O", 0.2534, 0.7123, 0.7106], ["O", 0.3563, 0.6706, 0.9659], ["Al", 0.836, 0.511, 0.6703], ["O", 0.1158, 0.3646, 0.7063], ["Ta", 0.7023, 0.6789, 0.6797], ["O", 0.3105, 0.7788, 0.8677], ["N", 0.662, 0.8352, 0.9542], ["O", 0.9862, 0.8172, 0.8114], ["Ta", 0.1728, 0.2612, 0.8959], ["Ta", 0.411, 0.9531, 0.884], ["O", 0.5246, 0.3289, 0.8958], ["Al", 0.9135, 0.981, 0.7215], ["O", 0.6857, 0.3647, 0.6544], ["Ta", 0.5014, 0.3398, 0.6789], ["O", 0.9416, 0.3477, 0.809], ["O", 0.9723, 0.4826, 0.9589], ["Al", 0.0034, 0.3455, 0.9462], ["O", 0.7896, 0.1391, 0.8499], ["Al", 0.9664, 0.5468, 0.7367], ["O", 0.0576, 0.4785, 0.756], ["N", 0.703, 0.5264, 0.6996], ["Ta", 0.6799, 0.5483, 0.8212], ["Ta", 0.155, 0.644, 0.6728], ["O", 0.195, 0.3637, 0.8202], ["Al", 0.352, 0.5346, 0.8345], ["Ta", 0.7131, 0.348, 0.8866], ["Ta", 0.9996, 0.3414, 0.8466], ["O", 0.3264, 0.3848, 0.766], ["Ta", 0.1772, 0.9412, 0.811], ["N", 0.5333, 0.9247, 0.9077], ["O", 0.6055, 0.3581, 0.9594], ["O", 0.529, 0.2724, 0.7152], ["O", 0.5624, 0.7765, 0.7593], ["O", 0.0753, 0.23, 0.7644], ["O", 0.1635, 0.3864, 0.9642], ["O", 0.9853, 0.5079, 0.6505], ["O", 0.4677, 0.5025, 0.9627], ["O", 0.5274, 0.9758, 0.9608], ["O", 0.3712, 0.8465, 0.7578], ["Al", 0.6519, 0.4242, 0.7335], ["O", 0.0234, 0.1909, 0.8632], ["O", 0.7112, 0.8322, 0.6515], ["O", 0.3589, 0.6362, 0.916], ["O", 0.1862, 0.4971, 0.8595], ["O", 0.9748, 0.8008, 0.9141], ["O", 0.4776, 0.489, 0.8126], ["O", 0.7355, 0.6309, 0.8565], ["O", 0.596, 0.5114, 0.7575], ["O", 0.8859, 0.8367, 0.6973], ["O", 0.4761, 0.6246, 0.8614], ["O", 0.0692, 0.0638, 0.8069], ["Ta", 0.2067, 0.2447, 0.7942], ["O", 0.8161, 0.5182, 0.8058], ["Ta", 0.1515, 0.9699, 0.9353], ["O", 0.1836, 0.922, 0.706], ["Ta", 0.8668, 0.8997, 0.798], ["N", 0.6691, 0.0572, 0.6462], ["O", 0.102, 0.2645, 0.6504], ["O", 0.2962, 0.973, 0.9111], ["O", 0.0989, 0.6241, 0.907], ["O", 0.6983, 0.7092, 0.7975], ["Ta", 0.699, 0.081, 0.8129], ["Al", 0.3811, 0.8007, 0.7954], ["Al", 0.6352, 0.6842, 0.8778], ["O", 0.5284, 0.1337, 0.8648], ["O", 0.8227, 0.9272, 0.8374], ["O", 0.7659, 0.848, 0.8919], ["O", 0.0449, 0.7152, 0.7512], ["N", 0.7005, 0.2276, 0.9151], ["N", 0.1154, 0.7922, 0.9588], ["Ta", 0.5434, 0.4344, 0.9308], ["O", 0.3511, 0.5751, 0.7414], ["O", 0.6757, 0.2173, 0.7945], ["Ta", 0.4935, 0.5873, 0.7731], ["O", 0.4031, 0.1932, 0.6528], ["Ta", 0.6983, 0.0715, 0.9305], ["Ta", 0.4567, 0.7702, 0.7242], ["Ta", 0.6641, 0.9485, 0.6792], ["O", 0.0892, 0.9877, 0.6477], ["O", 0.8108, 0.6656, 0.9579], ["O", 0.0759, 0.0927, 0.7034], ["O", 0.7995, 0.4267, 0.751]]}, "structure_after_r2scan": {"lattice_angstrom": [[9.567, 5.524, 0.0], [-9.567, 5.524, 0.0], [0.0, 0.0, 45.784]], "sites_fractional": [["Ga", 0.999, 0.4965, 0.6093], ["Ga", 0.1681, 0.8352, 0.6137], ["Ga", 0.0143, 0.0028, 0.6133], ["Ga", 0.1608, 0.3237, 0.6132], ["Ga", 0.3321, 0.6616, 0.6121], ["Ga", 0.3384, 0.1643, 0.614], ["Ga", 0.5062, 0.5023, 0.6131], ["Ga", 0.6767, 0.8354, 0.6117], ["Ga", 0.5215, 0.0077, 0.6147], ["Ga", 0.6694, 0.3361, 0.6129], ["Ga", 0.8387, 0.6675, 0.6108], ["Ga", 0.8183, 0.1557, 0.6145], ["N", 0.1688, 0.6668, 0.5983], ["N", 0.3426, 0.9971, 0.6014], ["N", 0.1766, 0.1674, 0.5978], ["N", 0.3337, 0.495, 0.6002], ["N", 0.5032, 0.8297, 0.6002], ["N", 0.503, 0.3358, 0.599], ["N", 0.6704, 0.6667, 0.5982], ["N", 0.8438, 0.0032, 0.5996], ["N", 0.6688, 0.1751, 0.5965], ["N", 0.834, 0.5001, 0.5974], ["N", 0.0039, 0.8315, 0.5977], ["N", 0.993, 0.3252, 0.5993], ["Ga", 0.1671, 0.6675, 0.556], ["Ga", 0.3351, 0.9999, 0.5574], ["Ga", 0.1684, 0.1668, 0.5561], ["Ga", 0.3333, 0.4986, 0.5568], ["Ga", 0.5001, 0.8332, 0.5567], ["Ga", 0.5004, 0.3335, 0.5566], ["Ga", 0.6669, 0.6664, 0.5558], ["Ga", 0.8359, 0.0016, 0.5566], ["Ga", 0.6672, 0.1683, 0.5553], ["Ga", 0.8324, 0.4994, 0.5555], ["Ga", 0.0007, 0.8333, 0.5558], ["Ga", 0.9982, 0.3309, 0.5565], ["N", 0.0, 0.5, 0.5421], ["N", 0.1667, 0.8333, 0.5421], ["N", 0.0, 0.0, 0.5421], ["N", 0.1667, 0.3333, 0.5421], ["N", 0.3333, 0.6667, 0.5421], ["N", 0.3333, 0.1667, 0.5421], ["N", 0.5, 0.5, 0.5421], ["N", 0.6667, 0.8333, 0.5421], ["N", 0.5, 0.0, 0.5421], ["N", 0.6667, 0.3333, 0.5421], ["N", 0.8333, 0.6667, 0.5421], ["N", 0.8333, 0.1667, 0.5421], ["Ga", 0.0, 0.5, 0.4994], ["Ga", 0.1667, 0.8333, 0.4994], ["Ga", 0.0, 0.0, 0.4994], ["Ga", 0.1667, 0.3333, 0.4994], ["Ga", 0.3333, 0.6667, 0.4994], ["Ga", 0.3333, 0.1667, 0.4994], ["Ga", 0.5, 0.5, 0.4994], ["Ga", 0.6667, 0.8333, 0.4994], ["Ga", 0.5, 0.0, 0.4994], ["Ga", 0.6667, 0.3333, 0.4994], ["Ga", 0.8333, 0.6667, 0.4994], ["Ga", 0.8333, 0.1667, 0.4994], ["N", 0.1667, 0.6667, 0.4854], ["N", 0.3333, 1.0, 0.4854], ["N", 0.1667, 0.1667, 0.4854], ["N", 0.3333, 0.5, 0.4854], ["N", 0.5, 0.8333, 0.4854], ["N", 0.5, 0.3333, 0.4854], ["N", 0.6667, 0.6667, 0.4854], ["N", 0.8333, 1.0, 0.4854], ["N", 0.6667, 0.1667, 0.4854], ["N", 0.8333, 0.5, 0.4854], ["N", 0.0, 0.8333, 0.4854], ["N", 1.0, 0.3333, 0.4854], ["Ga", 0.1667, 0.6667, 0.4426], ["Ga", 0.3333, 1.0, 0.4426], ["Ga", 0.1667, 0.1667, 0.4426], ["Ga", 0.3333, 0.5, 0.4426], ["Ga", 0.5, 0.8333, 0.4426], ["Ga", 0.5, 0.3333, 0.4426], ["Ga", 0.6667, 0.6667, 0.4426], ["Ga", 0.8333, 1.0, 0.4426], ["Ga", 0.6667, 0.1667, 0.4426], ["Ga", 0.8333, 0.5, 0.4426], ["Ga", 0.0, 0.8333, 0.4426], ["Ga", 1.0, 0.3333, 0.4426], ["N", 0.0, 0.5, 0.4287], ["N", 0.1667, 0.8333, 0.4287], ["N", 0.0, 0.0, 0.4287], ["N", 0.1667, 0.3333, 0.4287], ["N", 0.3333, 0.6667, 0.4287], ["N", 0.3333, 0.1667, 0.4287], ["N", 0.5, 0.5, 0.4287], ["N", 0.6667, 0.8333, 0.4287], ["N", 0.5, 0.0, 0.4287], ["N", 0.6667, 0.3333, 0.4287], ["N", 0.8333, 0.6667, 0.4287], ["N", 0.8333, 0.1667, 0.4287], ["Ga", 0.0, 0.5, 0.3859], ["Ga", 0.1667, 0.8333, 0.3859], ["Ga", 0.0, 0.0, 0.3859], ["Ga", 0.1667, 0.3333, 0.3859], ["Ga", 0.3333, 0.6667, 0.3859], ["Ga", 0.3333, 0.1667, 0.3859], ["Ga", 0.5, 0.5, 0.3859], ["Ga", 0.6667, 0.8333, 0.3859], ["Ga", 0.5, 0.0, 0.3859], ["Ga", 0.6667, 0.3333, 0.3859], ["Ga", 0.8333, 0.6667, 0.3859], ["Ga", 0.8333, 0.1667, 0.3859], ["N", 0.1667, 0.6667, 0.3719], ["N", 0.3333, 1.0, 0.3719], ["N", 0.1667, 0.1667, 0.3719], ["N", 0.3333, 0.5, 0.3719], ["N", 0.5, 0.8333, 0.3719], ["N", 0.5, 0.3333, 0.3719], ["N", 0.6667, 0.6667, 0.3719], ["N", 0.8333, 1.0, 0.3719], ["N", 0.6667, 0.1667, 0.3719], ["N", 0.8333, 0.5, 0.3719], ["N", 0.0, 0.8333, 0.3719], ["N", 1.0, 0.3333, 0.3719], ["H", 0.3333, 1.0, 0.3497], ["H", 0.1667, 0.1667, 0.3497], ["H", 0.3333, 0.5, 0.3497], ["H", 0.5, 0.8333, 0.3497], ["H", 0.6667, 0.6667, 0.3497], ["H", 0.6667, 0.1667, 0.3497], ["H", 0.8333, 0.5, 0.3497], ["H", 0.0, 0.8333, 0.3497], ["H", 1.0, 0.3333, 0.3497], ["Ga", 0.9959, 0.5007, 0.0005], ["Ga", 0.1617, 0.8294, 0.999], ["Ga", 0.9909, 0.9947, 0.9996], ["Ga", 0.1638, 0.3374, 0.0021], ["Ga", 0.3358, 0.6684, 0.0025], ["Ga", 0.3243, 0.1616, 0.0001], ["Ga", 0.4957, 0.4996, 0.0013], ["Ga", 0.6637, 0.8365, 0.9954], ["Ga", 0.5005, 0.002, 0.0017], ["Ga", 0.6607, 0.3336, 0.0009], ["Ga", 0.8297, 0.665, 0.9998], ["Ga", 0.8316, 0.1699, 0.0015], ["N", 0.165, 0.665, 0.0138], ["N", 0.3295, 0.9968, 0.0136], ["N", 0.1578, 0.1653, 0.0134], ["N", 0.3321, 0.4991, 0.0157], ["N", 0.5029, 0.8364, 0.0146], ["N", 0.4906, 0.3295, 0.0142], ["N", 0.6641, 0.6697, 0.0125], ["N", 0.8277, 0.9997, 0.0131], ["N", 0.6665, 0.1716, 0.0149], ["N", 0.8298, 0.4995, 0.0144], ["N", 0.9955, 0.8313, 0.0143], ["N", 0.9968, 0.3359, 0.015], ["Ga", 0.1663, 0.6667, 0.0566], ["Ga", 0.3326, 0.9991, 0.0565], ["Ga", 0.1652, 0.1662, 0.0564], ["Ga", 0.3335, 0.4998, 0.0576], ["Ga", 0.5019, 0.8341, 0.0567], ["Ga", 0.4984, 0.3326, 0.0568], ["Ga", 0.6668, 0.6683, 0.0558], ["Ga", 0.832, 0.999, 0.0561], ["Ga", 0.6668, 0.1676, 0.0571], ["Ga", 0.833, 0.5002, 0.0568], ["Ga", 0.9994, 0.833, 0.0565], ["Ga", 0.9995, 0.3339, 0.0572], ["N", 0.0, 0.5, 0.0707], ["N", 0.1667, 0.8333, 0.0707], ["N", 0.0, 0.0, 0.0707], ["N", 0.1667, 0.3333, 0.0707], ["N", 0.3333, 0.6667, 0.0707], ["N", 0.3333, 0.1667, 0.0707], ["N", 0.5, 0.5, 0.0707], ["N", 0.6667, 0.8333, 0.0707], ["N", 0.5, 0.0, 0.0707], ["N", 0.6667, 0.3333, 0.0707], ["N", 0.8333, 0.6667, 0.0707], ["N", 0.8333, 0.1667, 0.0707], ["Ga", 0.0, 0.5, 0.1135], ["Ga", 0.1667, 0.8333, 0.1135], ["Ga", 0.0, 0.0, 0.1135], ["Ga", 0.1667, 0.3333, 0.1135], ["Ga", 0.3333, 0.6667, 0.1135], ["Ga", 0.3333, 0.1667, 0.1135], ["Ga", 0.5, 0.5, 0.1135], ["Ga", 0.6667, 0.8333, 0.1135], ["Ga", 0.5, 0.0, 0.1135], ["Ga", 0.6667, 0.3333, 0.1135], ["Ga", 0.8333, 0.6667, 0.1135], ["Ga", 0.8333, 0.1667, 0.1135], ["N", 0.1667, 0.6667, 0.1274], ["N", 0.3333, 1.0, 0.1274], ["N", 0.1667, 0.1667, 0.1274], ["N", 0.3333, 0.5, 0.1274], ["N", 0.5, 0.8333, 0.1274], ["N", 0.5, 0.3333, 0.1274], ["N", 0.6667, 0.6667, 0.1274], ["N", 0.8333, 1.0, 0.1274], ["N", 0.6667, 0.1667, 0.1274], ["N", 0.8333, 0.5, 0.1274], ["N", 0.0, 0.8333, 0.1274], ["N", 1.0, 0.3333, 0.1274], ["Ga", 0.1667, 0.6667, 0.1702], ["Ga", 0.3333, 1.0, 0.1702], ["Ga", 0.1667, 0.1667, 0.1702], ["Ga", 0.3333, 0.5, 0.1702], ["Ga", 0.5, 0.8333, 0.1702], ["Ga", 0.5, 0.3333, 0.1702], ["Ga", 0.6667, 0.6667, 0.1702], ["Ga", 0.8333, 1.0, 0.1702], ["Ga", 0.6667, 0.1667, 0.1702], ["Ga", 0.8333, 0.5, 0.1702], ["Ga", 0.0, 0.8333, 0.1702], ["Ga", 1.0, 0.3333, 0.1702], ["N", 0.0, 0.5, 0.1842], ["N", 0.1667, 0.8333, 0.1842], ["N", 0.0, 0.0, 0.1842], ["N", 0.1667, 0.3333, 0.1842], ["N", 0.3333, 0.6667, 0.1842], ["N", 0.3333, 0.1667, 0.1842], ["N", 0.5, 0.5, 0.1842], ["N", 0.6667, 0.8333, 0.1842], ["N", 0.5, 0.0, 0.1842], ["N", 0.6667, 0.3333, 0.1842], ["N", 0.8333, 0.6667, 0.1842], ["N", 0.8333, 0.1667, 0.1842], ["Ga", 0.0, 0.5, 0.2269], ["Ga", 0.1667, 0.8333, 0.2269], ["Ga", 0.0, 0.0, 0.2269], ["Ga", 0.1667, 0.3333, 0.2269], ["Ga", 0.3333, 0.6667, 0.2269], ["Ga", 0.3333, 0.1667, 0.2269], ["Ga", 0.5, 0.5, 0.2269], ["Ga", 0.6667, 0.8333, 0.2269], ["Ga", 0.5, 0.0, 0.2269], ["Ga", 0.6667, 0.3333, 0.2269], ["Ga", 0.8333, 0.6667, 0.2269], ["Ga", 0.8333, 0.1667, 0.2269], ["N", 0.1667, 0.6667, 0.2409], ["N", 0.3333, 1.0, 0.2409], ["N", 0.1667, 0.1667, 0.2409], ["N", 0.3333, 0.5, 0.2409], ["N", 0.5, 0.8333, 0.2409], ["N", 0.5, 0.3333, 0.2409], ["N", 0.6667, 0.6667, 0.2409], ["N", 0.8333, 1.0, 0.2409], ["N", 0.6667, 0.1667, 0.2409], ["N", 0.8333, 0.5, 0.2409], ["N", 0.0, 0.8333, 0.2409], ["N", 1.0, 0.3333, 0.2409], ["H", 0.3333, 1.0, 0.2632], ["H", 0.1667, 0.1667, 0.2632], ["H", 0.3333, 0.5, 0.2632], ["H", 0.5, 0.8333, 0.2632], ["H", 0.6667, 0.6667, 0.2632], ["H", 0.6667, 0.1667, 0.2632], ["H", 0.8333, 0.5, 0.2632], ["H", 0.0, 0.8333, 0.2632], ["H", 1.0, 0.3333, 0.2632], ["O", 0.2903, 0.6258, 0.6527], ["O", 0.9044, 0.9136, 0.7544], ["O", 0.2131, 0.9638, 0.7709], ["O", 0.774, 0.0147, 0.7814], ["O", 0.8534, 0.1969, 0.9606], ["O", 0.1671, 0.7928, 0.6547], ["Al", 0.164, 0.2558, 0.6833], ["O", 0.5904, 0.359, 0.8444], ["O", 0.8037, 0.5006, 0.9125], ["O", 0.9606, 0.9517, 0.9595], ["Al", 0.8323, 0.0315, 0.8678], ["O", 0.2653, 0.1111, 0.9619], ["Ta", 0.1677, 0.3987, 0.7433], ["O", 0.5068, 0.9163, 0.816], ["O", 0.2919, 0.2526, 0.8649], ["Al", 0.2386, 0.6206, 0.888], ["Al", 0.0752, 0.9439, 0.6824], ["O", 0.8181, 0.045, 0.7029], ["Al", 0.4843, 0.7738, 0.9357], ["Ta", 0.3982, 0.1991, 0.8445], ["Ta", 0.9873, 0.6497, 0.9334], ["O", 0.3444, 0.3391, 0.69], ["O", 0.2995, 0.3559, 0.9194], ["O", 0.9709, 0.5475, 0.699], ["O", 0.3689, 0.6264, 0.8018], ["N", 0.5802, 0.7364, 0.6984], ["O", 0.8433, 0.6568, 0.6515], ["O", 0.2591, 0.9959, 0.8434], ["O", 0.5223, 0.9385, 0.7048], ["Ta", 0.2113, 0.8442, 0.7398], ["O", 0.8208, 0.0479, 0.9103], ["O", 0.0456, 0.3336, 0.9089], ["O", 0.5526, 0.5212, 0.6541], ["O", 0.3503, 0.1999, 0.805], ["O", 0.2057, 0.7683, 0.8082], ["O", 0.8802, 0.4155, 0.8649], ["Ta", 0.8239, 0.8756, 0.9252], ["O", 0.6664, 0.664, 0.9158], ["Al", 0.3282, 0.495, 0.9431], ["Al", 0.8163, 0.3672, 0.7887], ["N", 0.07, 0.0635, 0.91], ["O", 0.2538, 0.7129, 0.7108], ["O", 0.3754, 0.6633, 0.9641], ["Al", 0.838, 0.5064, 0.67], ["O", 0.1182, 0.3613, 0.7055], ["Ta", 0.7065, 0.6754, 0.6793], ["O", 0.3111, 0.7781, 0.8679], ["N", 0.6729, 0.8561, 0.9524], ["O", 0.9537, 0.7925, 0.8113], ["Ta", 0.1524, 0.243, 0.8957], ["Ta", 0.4016, 0.9493, 0.8858], ["O", 0.5532, 0.3737, 0.9034], ["Al", 0.9189, 0.9809, 0.719], ["O", 0.6877, 0.3616, 0.6537], ["Ta", 0.504, 0.3351, 0.6779], ["O", 0.9482, 0.3535, 0.8103], ["O", 0.9795, 0.4891, 0.9588], ["Al", 0.0031, 0.3487, 0.945], ["O", 0.7698, 0.1451, 0.8515], ["Al", 0.9625, 0.5332, 0.7366], ["O", 0.0627, 0.4757, 0.7556], ["N", 0.7095, 0.5248, 0.6995], ["Ta", 0.6805, 0.5484, 0.8223], ["Ta", 0.1537, 0.6404, 0.6726], ["O", 0.2018, 0.3534, 0.8204], ["Al", 0.3524, 0.5231, 0.8338], ["Ta", 0.6976, 0.3466, 0.8849], ["Ta", 0.9871, 0.346, 0.8491], ["O", 0.3209, 0.377, 0.7661], ["Ta", 0.147, 0.8973, 0.8097], ["N", 0.5188, 0.917, 0.91], ["O", 0.6311, 0.3484, 0.9619], ["O", 0.5318, 0.2684, 0.714], ["O", 0.5678, 0.7667, 0.7579], ["O", 0.07, 0.2208, 0.7628], ["O", 0.1632, 0.387, 0.963], ["O", 0.9872, 0.5062, 0.6498], ["O", 0.4846, 0.4951, 0.9597], ["O", 0.5428, 0.0185, 0.9631], ["O", 0.3661, 0.8296, 0.759], ["Al", 0.654, 0.4175, 0.7329], ["O", 0.0069, 0.1859, 0.8614], ["O", 0.7163, 0.8327, 0.6514], ["O", 0.36, 0.6214, 0.9136], ["O", 0.1825, 0.4942, 0.8589], ["O", 0.9562, 0.7955, 0.9163], ["O", 0.4824, 0.4828, 0.8118], ["O", 0.7439, 0.6239, 0.8582], ["O", 0.5934, 0.5035, 0.7561], ["O", 0.8933, 0.8363, 0.6956], ["O", 0.4815, 0.611, 0.8601], ["O", 0.0601, 0.0445, 0.8048], ["Ta", 0.1984, 0.2319, 0.7933], ["O", 0.7982, 0.4985, 0.8053], ["Ta", 0.1435, 0.9743, 0.9366], ["O", 0.189, 0.9224, 0.7066], ["Ta", 0.8577, 0.8999, 0.7937], ["N", 0.6644, 0.0508, 0.6458], ["O", 0.1058, 0.2653, 0.6497], ["O", 0.2766, 0.9678, 0.9099], ["O", 0.104, 0.6286, 0.9073], ["O", 0.6949, 0.706, 0.7976], ["Ta", 0.6919, 0.0535, 0.8133], ["Al", 0.3651, 0.7825, 0.7967], ["Al", 0.6398, 0.6784, 0.8777], ["O", 0.5073, 0.132, 0.8669], ["O", 0.8005, 0.9566, 0.8308], ["O", 0.7673, 0.8572, 0.8818], ["O", 0.0375, 0.7044, 0.7493], ["N", 0.6973, 0.2174, 0.9104], ["N", 0.1171, 0.7999, 0.9588], ["Ta", 0.6349, 0.4839, 0.9374], ["O", 0.3535, 0.5674, 0.7399], ["O", 0.6793, 0.2006, 0.7963], ["Ta", 0.4926, 0.5778, 0.7726], ["O", 0.4057, 0.1886, 0.6521], ["Ta", 0.6828, 0.0734, 0.9337], ["Ta", 0.4607, 0.7645, 0.7244], ["Ta", 0.6666, 0.9477, 0.6787], ["O", 0.0971, 0.9897, 0.6467], ["O", 0.8088, 0.6262, 0.9597], ["O", 0.0834, 0.0916, 0.702], ["O", 0.7971, 0.4121, 0.7511]]}, "definitions": "The barrier for holes is the channel's valence edge less the insulator's, and that for electrons is the insulator's conduction edge less the channel's. By our own rule, the glass's valence edge passes over one filled level for every 20 anions, which in oxides usually puts it 0.2 to 0.7 eV under the highest, and with nitrogen can put it further. Its conduction edge passes over up to as many empty levels that are spread over fewer than ten atoms.", "run_times": ["r²SCAN and HSE06 on the channel's crystal (4 atoms): 11 s on 16 vCPUs (Intel Xeon).", "melt, quench and vibrations of the glass with PET-MAD, 6 runs (105 atoms): 2,579 to 3,092 s each on 4 vCPUs (AMD EPYC).", "r²SCAN relaxation of the glass in the DFT code, 6 runs (105 atoms): 155 to 717 s each on 16 vCPUs (AMD EPYC, Intel Xeon).", "levels of the glass in the DFT code, once with HSE06 and twice with dielectric-dependent PBE0, 6 runs (105 atoms): 257 to 639 s each on 16 vCPUs (AMD EPYC, Intel Xeon).", "melt and quench of the insulator on the channel with PET-MAD, 10 runs (291 atoms): 627 to 2,263 s each on 16 vCPUs (AMD EPYC, Intel Xeon).", "r²SCAN relaxation of the stack in the DFT code, 10 runs (381 atoms): 380 to 1,365 s each on 16 vCPUs (AMD EPYC, Intel Xeon)."]}